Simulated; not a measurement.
{"formula": "BeSnP2", "space_group": "I-42d", "property": "point defect", "of": {"defect": "interstitial P"}, "method": {"name": "HSE06 supercell at one k-point, with the atoms held where r²SCAN left them after a search in PBEsol, and corrected for its size", "program": "VASP 6.6.1, with our DFT code for the band gap and the permittivities, and pydefect 0.10.1 for the correction", "known_error": "This sort of defect wasn't checked systematically, but donors' levels deeper than 0.1 eV were 0.3 eV from measured ones on average, and anion vacancies' 0.5 eV."}, "notes": ["Charges from +3 to −3 were calculated, in a supercell of 48 atoms whose images lie 10.1 Å apart. There, at one mean-value k-point, away from Γ, VASP relaxed 22 defect structures with PBEsol, and then, with r²SCAN, the best at each charge that the defect held. A relaxation stops, often at its first step in the second functional, once it is predicted to gain under 4 meV more in the first or 8 meV in the second, and that gain is counted. One that runs out of steps may have up to 50 meV left. The size correction (after Kumagai and Oba) uses a static permittivity of 11.7 to 11.8 by axis.", "Only its likeliest places were calculated, so a lower one may have been missed. Only the nearest neighbours are listed, so longer bonds may be left out.", "The remaining notes are on the crystal's structure and ground state.", "The gap in r²SCAN is typically 20 to 30% too narrow, by our tests."], "structure": {"cell": {"a": 5.408, "c": 10.874}, "sites": [["Be", "4a", 0, 0, 0], ["Sn", "4b", 0, 0, 0.5], ["P", "8d", 0.1986, 0.25, 0.125]], "relaxed_in": "r²SCAN", "starting_structure": "a calculated one from the Materials Project"}, "values": {"host_band_gap_eV": 1.64, "stable_charges": [1, -1], "transition_levels": [{"charges": "+1/-1", "above_valence_band_eV": 1.24, "below_conduction_band_eV": 0.4}]}, "ground_state": {"method": "r²SCAN", "program": "our DFT code", "energy_above_hull_meV_per_atom": 5, "magnetic_order": "none"}, "notes_on_the_results": {"notes": ["VASP then ran HSE06 on three of the defect's structures and on the perfect cell, with the atoms held. Those are the states that were stable in r²SCAN or might become so, and the hybrid hasn't tested any other charge. The valence-band top is the perfect cell's highest level, moved by r²SCAN's step from its k-point to the true top, and the gap of 1.6 eV is HSE06's by our DFT code. These values leave out spin–orbit coupling, which narrows the ground state's gap by 0.03 eV.", "As the Fermi level rises through the gap, the defect's charge goes from +1 to −1. (+1/−1) lies 1.24 eV above the valence-band top and 0.40 eV below the conduction-band bottom. It takes more than one electron at once (negative U), and there the charge 0 lies 0.22 eV higher.", "Counting from the valence-band top, the study from r²SCAN's energies, in the same gap, has (+1/−1) at 1.20 eV.", "At a charge of −1, it has 1 P at 2.14 Å, 1 Be at 2.27 Å and 1 Sn at 2.34 Å. At a charge of +1, it has 1 Be at 2.01 Å and 2 P at 2.14 to 2.17 Å, and one Be atom has moved 0.9 Å away from it."]}, "run_times": {"this_property": ["Our DFT code, r²SCAN single point (8 atoms, 75 k-points): 6 s on 4 vCPUs (Intel Xeon Platinum 8488C).", "Our DFT code, HSE06 single point with band energies (8 atoms, 5×5×5 k-mesh, bands at 3 k-points): 62 s on 16 vCPUs (AMD EPYC).", "Our DFT code, r²SCAN single point with band energies (8 atoms, 147 k-points, bands at 4 k-points): 7 s on 4 vCPUs (AMD EPYC).", "Our DFT code, r²SCAN DFPT Γ-point phonons, permittivity and Born charges with their ground state (8 atoms, 147 k-points, 8×8×8 k-mesh for the density and further k-points of its own for the field's response): 29 s on 16 vCPUs (AMD EPYC).", "pydefect, finite-size charge corrections, 26 runs: 2 to 3 s each on 4 vCPUs (AMD EPYC), summing to 66 s.", "Its runs, timed or not, include those on the perfect crystal, and the semilocal search for the defect's structures."]}}